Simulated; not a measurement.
{"material": "R-3c LaAlO₃(01-12) on Fm-3m Pt(100)", "what": "A dielectric film's permittivity, and the inverse capacitance of its ideal interface, calculated in r²SCAN+rVV10", "check_against_measurements": "The interface capacitance from this method failed its check against measurements, so it is only an ideal, abrupt interface's and shouldn't be taken for a real device's. On six measured capacitors it did worse than guessing, being about 60 m²/F too low for two of amorphous Al₂O₃, for which sapphire stood in, and from 7 too low to 9 too high for the others. The permittivities were far better than guessing, but also missed the bars that were set beforehand: the static one through a few crystals with soft modes, and the electronic one narrowly.", "cell": {"method": "Both lattices are from r²SCAN+rVV10 in VASP, and the electrode is strained to fit the film. This is the pair's smallest fit, whose faces needn't be those that would grow. The learned potential PET-MAD, with D3's dispersion, relaxed 32 placings and chose the endings and how the two lie. r²SCAN+rVV10 in our DFT code then relaxed the stack to 0.01 eV/Å, within any symmetry that it nearly had, and with the electrode's last 3 Å held where that potential left it. The DFT runs have no spin. It wasn't searched for unstable modes, and nothing tests whether the two would react.", "film": {"bulk_lattice_lengths_A": [5.35, 5.35, 13.066], "atoms": 60, "thickness_between_outer_atoms_A": 22.9, "plane_at_the_interface_before_relaxing": "1 La and 1 O"}, "electrode": {"bulk_lattice_lengths_A": [3.935, 3.935, 3.935], "atoms": 20, "thickness_between_outer_atoms_A": 8.7, "plane_at_the_interface_before_relaxing": "4 Pt", "strain_in_the_plane": "−3.9% and −4.1%"}, "shortest_distance_across": "2.13 Å, from the electrode's Pt to the film's O"}, "definitions": "The permittivity is along the film's normal. For a film of thickness t, 1/C per area is t/(ε ε₀) plus this one interface's inverse capacitance, and a capacitor's other interface adds its own. t counts from where the film would begin if all its atoms had the density of its middle, and each Å by which that plane is moved into the film adds 11.29/ε m²/F. A negative value only means that the film acts thinner than t. The added oxide thickness is the same quantity in Å of SiO₂. The electrode's imperfect screening is included. A small part of that, the Fermi level's rise within its bands, was worked out from its levels outside the program. Here t counts from 1.78 Å above the electrode's highest atom. Our DFT code's own output counts t from the input's dielectric_boundary, midway between the two sides, and lacks that small part, so it prints another value.", "with_relaxed_ions": {"method": "r²SCAN+rVV10, on 5×5 k-points with 0.15 eV of Gaussian smearing. A charged sheet over the film draws in 3×10¹² electrons per cm², and the values come from a straight line through the potential's change in the film. The ions relax in its field, at 0 K, with the film free along its normal and in shear but clamped in its plane. Constant forces cancel those that the first relaxation left.", "program": "Our DFT code (PAW, 500 eV)", "known_error": "The permittivity was a median of 4% from measurements at room temperature, on 39 crystals, but four of the five measured above 30 came out 18 to 110% too high. The inverse capacitance failed its check, and in trials on about 40 stacks a thicker film, a tighter relaxation or an electrode's finer k-mesh moved it by up to 0.8 m²/F, but for one that then fell into another structure.", "warnings": ["Some of these results are doubtful; see the notes after them."], "errors_from_the_lines_bend_and_any_leak_alone": {"permittivity": 0.5, "inverse_capacitance_m2_per_F": 0.09}, "static_permittivity": 26.2, "inverse_interface_capacitance_m2_per_F": 2.1, "added_oxide_thickness_A": 0.7, "notes_on_the_results": {"warnings": ["The gate stack's results may be inaccurate because the permittivity varies by 1.7% near the middle of the film. Use a thicker film of one material."]}}, "with_frozen_ions": {"method": "r²SCAN+rVV10, on 5×5 k-points with 0.15 eV of Gaussian smearing. A charged sheet over the film draws in 3×10¹² electrons per cm², and the values come from a straight line through the potential's change in the film. The ions are frozen.", "program": "Our DFT code (PAW, 500 eV)", "known_error": "The permittivity was 5% too high on average, against 36 measured crystals. This inverse capacitance wasn't compared with measurements. A k-mesh twice as fine moved it by up to 0.3 m²/F on ten electrodes. VASP repeated it within 0.5 on five of the six stacks that had a value in both codes.", "errors_from_the_lines_bend_and_any_leak_alone": {"permittivity": 0.02, "inverse_capacitance_m2_per_F": 0.1}, "electronic_permittivity": 4.44, "inverse_interface_capacitance_m2_per_F": 3.1, "added_oxide_thickness_A": 1.1}, "bulk_crystal": {"method": "The dielectric response of the film's bulk crystal in r²SCAN+rVV10, along the film's normal, at 0 K and in a fixed cell", "program": "our DFT code", "known_error": "Against measurements, the electronic value was 5% too high on average (41 crystals). The static one was a median of 5% off (43), but up to 60% too high where a mode is soft, and over three times too high in rutile.", "pressure_at_this_lattice_GPa": 0.5, "static_permittivity": 25.7, "electronic_permittivity": 4.44}, "structure": {"about": "As relaxed above. The first 60 atoms are the film's.", "cell_in_the_plane_A": [[5.339, 0.0], [0.0, 5.35]], "symbols": "La O O O Al Al O O La La O O O O Al Al O O La La O O O O Al Al O O La La O O O O Al Al O O La La O O O O Al Al O O La La O O O O Al Al O O La O Pt Pt Pt Pt Pt Pt Pt Pt Pt Pt Pt Pt Pt Pt Pt Pt Pt Pt Pt Pt", "positions_A": "2.64 5.24 38.89; 2.64 3.11 39.17; 3.96 1.30 37.40; 1.31 1.31 37.41; 2.64 2.69 37.39; 5.31 0.11 37.05; 1.30 4.15 37.12; 3.99 4.14 37.12; 5.31 2.78 35.44; 2.64 0.08 35.31; 5.31 0.28 35.28; 2.64 2.57 35.41; 1.27 4.05 33.60; 3.95 4.11 33.59; 5.31 0.08 33.43; 2.64 2.75 33.47; 4.00 1.44 33.33; 1.35 1.38 33.33; 2.64 0.08 31.56; 5.31 2.75 31.58; 2.65 2.93 31.57; 5.32 5.26 31.57; 3.93 1.37 29.80; 1.26 1.47 29.80; 2.65 2.76 29.68; 5.32 0.08 29.67; 1.37 4.15 29.56; 4.04 4.04 29.56; 5.32 2.76 27.79; 2.65 0.08 27.78; 5.32 0.24 27.79; 2.66 2.60 27.79; 1.25 4.02 26.00; 3.92 4.17 25.99; 5.33 0.09 25.89; 2.66 2.75 25.90; 4.07 1.49 25.79; 1.40 1.35 25.79; 2.66 0.09 23.98; 5.33 2.76 24.01; 2.66 2.89 24.01; 5.33 5.30 24.00; 3.94 1.35 22.19; 1.25 1.50 22.20; 2.67 2.77 22.13; 5.34 5.43 22.10; 1.41 4.18 22.02; 4.07 4.03 22.03; 5.34 2.76 20.27; 2.68 5.43 20.12; 5.33 0.17 20.18; 2.67 2.66 20.27; 1.32 4.04 18.37; 4.00 4.06 18.37; 5.34 0.10 18.26; 2.67 2.75 18.49; 4.02 1.49 18.28; 1.34 1.47 18.28; 5.34 2.78 16.68; 5.34 5.36 16.27; 4.01 2.48 6.00; 0.00 1.14 8.03; 4.01 2.47 10.12; 5.34 1.28 12.25; 3.99 2.88 14.13; 1.34 2.48 6.00; 2.67 1.14 8.03; 1.34 2.47 10.12; 2.67 1.09 12.49; 1.35 2.88 14.13; 4.01 5.15 6.00; 0.00 3.81 8.03; 4.01 5.19 10.08; 5.34 4.01 12.13; 3.98 0.23 14.66; 1.34 5.15 6.00; 2.67 3.81 8.03; 1.34 5.19 10.08; 2.67 3.89 12.03; 1.37 0.23 14.66"}, "run_times": ["structure search with the learned potential PET-MAD and D3 (80 atoms): 116 s on 16 vCPUs (Intel Xeon).", "r²SCAN+rVV10 relaxation of the stack in our DFT code (80 atoms): 716 s on 16 vCPUs (AMD EPYC).", "r²SCAN+rVV10 gating of the stack with frozen ions in our DFT code (80 atoms): 569 s on 16 vCPUs (AMD EPYC).", "r²SCAN+rVV10 gating of the stack with relaxed ions in our DFT code (80 atoms): 1,531 s on 32 vCPUs (AMD EPYC).", "r²SCAN+rVV10 dielectric response of the bulk crystal in our DFT code (10 atoms): 48 s on 16 vCPUs (AMD EPYC)."]}